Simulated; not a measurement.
{"formula": "Nb2FeCo9", "space_group": "P4/mmm", "property": "orbital make-up of the electronic states", "method": {"name": "r²SCAN, with Löwdin's projections of the states", "program": "our DFT code", "known_error": "In our tests on 61 crystals, our DFT code and VASP agreed within 0.05 eV on a centre and 1 point on a share nine times in ten, but another choice of orbitals often changes a share by 10 to 60% of itself, and typically moves a centre by 0.1 eV, or by 0.3 for an early metal's d and 0.7 for a metal's p."}, "notes": ["Our DFT code projects the states on free atoms' orbitals, made orthogonal by Löwdin's method, and our own script averages over energy, so counts and shares are approximate.", "A shell's centre is the mean energy of the middle 80% of its filled states, over all its element's atoms, and its marks are the means around their 10% and 90% points. Its count includes its share of the bonds, so a formally empty shell has one too.", "Energies are from the Fermi level, and states are counted down to −12 eV, or −17 for Nb 4d. A shell may have gaps between its marks, so its centre is a mean and needn't be a level. Weight in a distant band can pull a mark far out, and the centre too.", "Densities of states are of both spins, and are converged to about 5%, except beside narrow peaks and in dips. Those at the Fermi level are averaged over about 0.1 eV, so beside a steep edge they take in its tail.", "The rest of the states lies in shells that aren't named, such as most elements' outer s, or in no orbital, as between the atoms. Most metals' empty p shells aren't projected on, so their neighbours' counts and shares take in part of that weight.", "The remaining notes are on the crystal's structure and ground state.", "r²SCAN puts the magnetic metals Cr, Fe and Co too low in energy beside many of their compounds, so one that has been made can seem unstable, most of all where that element is among its competing phases.", "r²SCAN can give a metal moments that are too large, or that the real one lacks, and can choose the wrong order."], "values": {"filled_shells": {"Nb 4d": {"electrons_per_atom": 4.4, "centre_eV": -3.35, "lower_mark_eV": -5.2, "upper_mark_eV": -1.2}, "Fe 3d": {"electrons_per_atom": 6.7, "centre_eV": -3.04, "lower_mark_eV": -5.1, "upper_mark_eV": -0.9}, "Co 3d": {"electrons_per_atom": 7.8, "centre_eV": -2.35, "lower_mark_eV": -4.4, "upper_mark_eV": -0.7}}, "states_at_the_fermi_level_per_eV_per_atom": 0.47, "mean_states_per_eV_per_atom_in_ranges_from_the_fermi_level": {"−1.5 to 0 eV": 1.37, "−0.3 to 0 eV": 0.65, "0 to 0.3 eV": 0.52, "0 to 1.5 eV": 0.95}, "shares_at_the_fermi_level_percent": {"Co 3d": 79, "Nb 4d": 6, "Fe 3d": 5, "the rest": 10}, "states_at_the_fermi_level_per_eV_per_atom_of_its_element": {"Nb 4d": 0.16, "Fe 3d": 0.25, "Co 3d": 0.49}}, "structure": {"cell": {"a": 3.595, "c": 10.849}, "sites": [["Nb", "2g", 0, 0, 0.3352], ["Fe", "1a", 0, 0, 0], ["Co", "1c", 0.5, 0.5, 0], ["Co", "2e", 0, 0.5, 0.5], ["Co", "2h", 0.5, 0.5, 0.332], ["Co", "4i", 0, 0.5, 0.157]], "relaxed_in": "r²SCAN", "starting_structure": "a calculated one from the Alexandria database"}, "ground_state": {"method": "r²SCAN", "program": "our DFT code", "energy_above_hull_meV_per_atom": 84, "magnetic_order": "ferromagnetic"}, "notes_on_the_results": {"notes": ["Within 1.5 eV of the Fermi level the density of states, per eV and atom and averaged over about 0.1 eV, is highest (2.06) at −1.45 eV. Within 1.5 eV of the Fermi level it is lowest (0.47) at the Fermi level."]}, "run_times": {"this_property": ["Our DFT code, r²SCAN single point with density of states (12 atoms, 400 k-points, 1,944-point k-mesh for the density of states, spin-polarised): 2.0 min on 16 vCPUs (Intel Xeon)."]}}